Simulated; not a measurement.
{"material": "amorphous SiO₂/largely crystalline HfO₂ with an oxide layer of 75% Ba and 25% Nb", "family": "dipole layers between amorphous silica and largely crystalline hafnia", "design": {"dopant": "Nb", "codopant": "Ba", "share": 75}, "added_cations_1e14_per_cm2": {"Ba": 5.44, "Nb": 1.81}, "method": "Learned potentials made this structure. NEP89 quenched the two films, and PET-MAD relaxed them, and then, with every mass set to 25 u, melted the middle of the stack at 5000 K, held it at 3200 K for 4.5 ps, cooled it to 1400 K in 9 ps and then to 100 K, and relaxed it. r²SCAN at 500 eV (PAW, Γ point, dipole correction) then relaxed it for up to 12 steps, towards 0.12 eV/Å. Atoms tagged 0 stayed where the potentials put them, and those tagged 2 moved as one body. The undoped stacks' and crystalline oxides' values were calculated beforehand in the DFT code, with the same PAW files. A threshold shift is the vacuum step of a blank, which is the same stack with a layer of HfO₂, less this stack's.", "check_against_measurements": "This method missed its check: for six elements, differences between mean shifts were 0.32 V off, where 0.25 was allowed and predicting no change gives 0.44. That supports a large change's direction, and not its size. The other quantities are unchecked. No measured shift was compared for Ba. No measured shift was compared for Nb.", "limits": "There is no silicon channel, gate metal or fixed charge, and the layer was put at the interface by hand. The potentials have no explicit long-range electrostatics. PET-MAD's energies favour large dipoles more than r²SCAN's do, so it probably exaggerates differences between layers. The slab's free faces can set its gap. The melt's height is fixed by an assumed volume for each oxide, which the added thickness mostly repeats.", "note": "This is one small glass. Its step scatters from glass to glass by 0.6 to 1.2 V, depending on the layer, so only the mean of many is a prediction. A state's shares are as the DFT code divides it among the atoms, and another division would give other shares.", "zero_of_the_shifts": "The blank only adds HfO₂ to HfO₂, which should shift nothing, yet its vacuum step lies 0.26 ± 0.05 V from that of the stack with no layer, for an unknown cause. So the zero of these shifts is unsure by about that much, and those from the blank were mostly more negative than the measured ones.", "threshold_shift_of_all_cells_V": {"mean": -1.18, "standard_error": 0.075, "cells": 127, "mean_from_the_stack_with_no_layer": -0.92}, "r2SCAN": {"vacuum_step_hafnia_less_silica_eV": -0.475, "slab_gap_eV": 3.028, "highest_filled_state_shares": {"Si": 0.0, "O": 0.96, "Hf": 0.04, "Ba": 0.0, "Nb": 0.0}, "lowest_empty_state_shares": {"Si": 0.01, "O": 0.33, "Hf": 0.03, "Ba": 0.01, "Nb": 0.62}, "threshold_shift_V": -0.377, "largest_force_left_eV_per_angstrom": 0.074, "dopants": {"Ba": {"effective_coordination_number": 4.7, "oxygen_bond_angstrom": 2.65, "share_of_its_oxygens_on_Si": 0.42, "share_of_its_oxygens_on_Hf": 0.65}, "Nb": {"effective_coordination_number": 4.79, "oxygen_bond_angstrom": 1.942, "share_of_its_oxygens_on_Si": 0.2, "share_of_its_oxygens_on_Hf": 0.9}}, "Si_O_Si_bridges": 43, "oxygens_on_one_Si": 10, "O_O_bonds": 0}, "structure_from_the_learned_potentials": {"cell_angstrom": [10.5, 10.5, 30.0], "elements": "Si O Si O O O O O O Si O O O O Si Si O Si O Si O O O O Si O Si Si O O Si O O Si Si Si O O O Si O Si O O O Si Si Si Si O O O O O O O O O O O Si Si O O Si O O Si O O O O O O O Hf Hf O O Hf O O O Hf O O Hf O Hf O O Hf O Hf O O Hf Hf O O Hf O O Hf O O O O Hf Hf Hf O O O O O Hf O Hf O O O O O O O O Hf Hf O O O Hf Hf Hf O O O O O O Hf Hf O Ba Ba Ba O O Nb O O Ba O Nb O O O O O Ba Ba O", "tags": "0001010000110101000111100111100111110110010100100001100100011101111000111121211111212121212121111122121121212222111221222221121112212212122212221111111111111111111", "positions_angstrom": [[9.522, 5.212, 6.532], [1.116, 10.161, 7.742], [8.882, 2.516, 6.525], [1.652, 10.48, 12.027], [2.77, 6.05, 5.699], [5.633, 2.729, 13.46], [8.828, 3.955, 5.748], [6.67, 3.954, 9.098], [2.35, 8.626, 5.817], [1.227, 9.735, 6.153], [0.044, 8.698, 12.952], [7.569, 8.39, 12.904], [7.623, 1.512, 6.258], [4.294, 8.119, 10.271], [9.323, 7.994, 6.472], [3.484, 4.457, 9.217], [2.025, 3.406, 5.437], [4.542, 7.228, 8.982], [2.175, 1.933, 7.488], [2.808, 0.89, 11.331], [9.008, 0.457, 10.75], [0.788, 2.034, 9.571], [4.266, 0.811, 11.963], [5.944, 7.46, 8.164], [6.15, 8.318, 6.784], [2.475, 8.049, 12.208], [10.197, 5.161, 16.009], [10.044, 7.781, 9.598], [2.792, 0.476, 9.738], [8.635, 5.38, 7.899], [1.447, 2.0, 6.03], [6.644, 9.695, 10.641], [6.285, 2.162, 10.998], [6.492, 9.378, 12.244], [9.699, 5.196, 11.286], [1.308, 3.184, 10.63], [1.71, 0.561, 5.31], [4.284, 3.118, 9.63], [5.014, 8.778, 12.62], [3.375, 7.465, 6.268], [9.518, 6.581, 5.689], [5.651, 1.554, 12.436], [7.717, 8.217, 6.364], [4.472, 5.694, 9.517], [3.365, 7.484, 7.893], [2.111, 4.739, 6.413], [1.17, 8.927, 11.829], [8.258, 4.146, 8.875], [6.875, 0.624, 7.424], [3.033, 4.495, 7.709], [9.944, 7.774, 7.978], [6.649, 0.355, 12.946], [0.201, 3.915, 11.581], [5.924, 9.937, 6.876], [8.842, 2.826, 8.123], [8.637, 8.415, 9.993], [4.935, 7.755, 5.812], [0.576, 4.932, 6.912], [10.242, 9.147, 5.783], [0.744, 8.665, 10.278], [8.118, 9.969, 9.913], [5.822, 2.637, 9.528], [5.98, 1.523, 8.416], [10.287, 6.314, 10.28], [4.032, 7.739, 11.829], [8.611, 4.367, 10.413], [4.997, 7.134, 16.796], [1.67, 0.915, 8.64], [10.326, 1.927, 6.153], [8.086, 10.448, 8.269], [2.107, 4.448, 10.038], [4.244, 6.285, 12.394], [8.134, 8.988, 18.065], [2.764, 3.74, 18.634], [1.438, 4.724, 24.686], [8.083, 6.88, 14.062], [8.443, 6.17, 23.156], [7.614, 7.845, 15.976], [10.497, 9.393, 19.727], [10.062, 7.76, 20.633], [8.232, 8.832, 20.816], [9.86, 1.358, 18.805], [6.686, 2.334, 22.68], [10.294, 2.57, 20.52], [1.431, 2.281, 24.623], [7.13, 3.589, 18.629], [3.187, 3.577, 24.262], [1.37, 6.716, 20.922], [6.688, 3.584, 24.266], [3.537, 1.38, 18.817], [4.941, 9.975, 24.682], [4.872, 0.053, 19.3], [10.185, 7.576, 22.665], [0.278, 9.094, 14.946], [8.522, 1.148, 21.09], [2.957, 6.471, 18.835], [8.67, 10.4, 19.532], [3.235, 7.51, 20.459], [6.691, 10.304, 22.869], [8.444, 9.982, 24.68], [6.716, 2.507, 20.472], [3.191, 5.048, 22.87], [10.037, 0.353, 15.159], [6.785, 7.44, 20.566], [10.187, 10.303, 22.859], [1.076, 5.355, 16.833], [3.186, 2.327, 22.675], [1.438, 1.333, 20.93], [4.941, 0.918, 23.16], [10.191, 8.83, 24.248], [1.439, 0.915, 23.148], [10.18, 2.33, 22.669], [6.595, 5.831, 14.324], [8.437, 3.645, 20.801], [8.45, 6.265, 20.987], [8.439, 2.288, 24.632], [4.941, 6.166, 23.159], [5.332, 9.938, 17.186], [3.192, 8.829, 24.253], [6.701, 7.582, 22.674], [3.194, 7.575, 22.67], [3.193, 10.3, 22.862], [4.935, 4.727, 24.69], [9.959, 6.68, 18.913], [2.116, 9.123, 15.276], [1.44, 7.534, 24.618], [5.018, 1.005, 21.05], [1.437, 5.107, 18.934], [8.476, 4.949, 19.222], [8.45, 7.538, 24.631], [6.69, 5.054, 22.877], [6.823, 0.892, 19.111], [8.439, 0.922, 23.154], [1.44, 6.161, 23.152], [3.1, 2.636, 20.402], [4.934, 2.284, 24.636], [10.173, 3.953, 18.886], [4.946, 7.534, 24.629], [8.44, 4.732, 24.687], [10.19, 5.048, 22.866], [3.268, 9.315, 19.769], [6.696, 8.832, 24.258], [10.186, 3.578, 24.258], [1.442, 9.975, 24.673], [1.566, 10.487, 18.012], [8.568, 2.223, 16.634], [9.632, 1.47, 12.817], [2.261, 2.384, 11.656], [4.973, 6.566, 20.999], [9.088, 7.456, 17.274], [9.926, 3.839, 15.195], [8.959, 5.725, 12.586], [4.954, 4.817, 18.064], [9.903, 6.7, 15.241], [6.18, 8.35, 17.39], [10.489, 8.549, 16.933], [8.878, 5.408, 17.038], [5.737, 8.62, 19.33], [4.977, 3.514, 20.413], [1.421, 3.9, 20.717], [6.157, 4.758, 12.132], [3.377, 7.012, 14.868], [7.159, 6.577, 18.683]]}, "structure_after_r2SCAN": {"cell_angstrom": [10.5, 10.5, 30.0], "elements": "Si O Si O O O O O O Si O O O O Si Si O Si O Si O O O O Si O Si Si O O Si O O Si Si Si O O O Si O Si O O O Si Si Si Si O O O O O O O O O O O Si Si O O Si O O Si O O O O O O O Hf Hf O O Hf O O O Hf O O Hf O Hf O O Hf O Hf O O Hf Hf O O Hf O O Hf O O O O Hf Hf Hf O O O O O Hf O Hf O O O O O O O O Hf Hf O O O Hf Hf Hf O O O O O O Hf Hf O Ba Ba Ba O O Nb O O Ba O Nb O O O O O Ba Ba O", "tags": "0001010000110101000111100111100111110110010100100001100100011101111000111121211111212121212121111122121121212222111221222221121112212212122212221111111111111111111", "positions_angstrom": [[9.522, 5.212, 6.532], [1.116, 10.161, 7.742], [8.882, 2.516, 6.525], [1.692, 10.443, 12.013], [2.77, 6.05, 5.699], [5.506, 2.842, 13.41], [8.828, 3.955, 5.748], [6.67, 3.954, 9.098], [2.35, 8.626, 5.817], [1.227, 9.735, 6.153], [0.12, 8.663, 12.967], [7.665, 8.532, 12.909], [7.623, 1.512, 6.258], [4.347, 8.102, 10.289], [9.323, 7.994, 6.472], [3.5, 4.451, 9.212], [2.025, 3.406, 5.437], [4.542, 7.228, 8.982], [2.175, 1.933, 7.488], [2.825, 0.878, 11.319], [9.081, 0.45, 10.732], [0.794, 2.038, 9.558], [4.285, 0.827, 11.931], [5.944, 7.46, 8.164], [6.15, 8.318, 6.784], [2.525, 8.012, 12.151], [10.744, 5.28, 15.854], [10.057, 7.785, 9.59], [2.803, 0.479, 9.723], [8.635, 5.38, 7.899], [1.447, 2.0, 6.03], [6.685, 9.76, 10.65], [6.298, 2.208, 11.005], [6.537, 9.47, 12.259], [9.77, 5.208, 11.236], [1.329, 3.175, 10.62], [1.71, 0.561, 5.31], [4.282, 3.101, 9.608], [5.078, 8.824, 12.617], [3.375, 7.465, 6.268], [9.518, 6.581, 5.689], [5.625, 1.631, 12.433], [7.717, 8.217, 6.364], [4.479, 5.691, 9.512], [3.365, 7.484, 7.893], [2.111, 4.739, 6.413], [1.217, 8.884, 11.812], [8.258, 4.146, 8.875], [6.875, 0.624, 7.424], [3.033, 4.495, 7.709], [9.944, 7.774, 7.978], [6.638, 0.454, 12.964], [0.224, 3.911, 11.555], [5.924, 9.937, 6.876], [8.842, 2.826, 8.123], [8.649, 8.412, 10.001], [4.935, 7.755, 5.812], [0.576, 4.932, 6.912], [10.242, 9.147, 5.783], [0.754, 8.665, 10.269], [8.153, 9.982, 9.914], [5.826, 2.64, 9.531], [5.98, 1.523, 8.416], [10.346, 6.299, 10.198], [4.103, 7.754, 11.866], [8.634, 4.396, 10.404], [5.602, 7.279, 16.772], [1.67, 0.915, 8.64], [10.326, 1.927, 6.153], [8.086, 10.448, 8.269], [2.135, 4.441, 10.05], [4.366, 6.326, 12.481], [8.754, 9.094, 17.992], [3.451, 3.838, 18.469], [2.141, 4.863, 24.615], [8.405, 7.061, 14.008], [9.147, 6.308, 23.085], [8.188, 7.992, 15.908], [11.182, 9.455, 19.639], [10.766, 7.829, 20.554], [8.932, 8.928, 20.748], [10.583, 1.411, 18.75], [7.39, 2.473, 22.609], [10.985, 2.65, 20.441], [2.135, 2.42, 24.552], [7.813, 3.687, 18.581], [3.89, 3.716, 24.192], [2.069, 6.835, 20.87], [7.391, 3.722, 24.196], [4.187, 1.467, 18.766], [5.644, 10.114, 24.612], [5.54, 0.165, 19.247], [10.888, 7.715, 22.594], [0.701, 9.118, 14.91], [9.235, 1.252, 21.01], [3.601, 6.561, 18.728], [9.352, 10.473, 19.475], [3.924, 7.583, 20.373], [7.394, 10.442, 22.798], [9.147, 10.12, 24.61], [7.398, 2.607, 20.402], [3.894, 5.186, 22.8], [10.455, 0.386, 15.111], [7.481, 7.551, 20.498], [10.891, 10.442, 22.788], [1.655, 5.491, 16.643], [3.889, 2.465, 22.604], [2.139, 1.461, 20.869], [5.645, 1.057, 23.09], [10.894, 8.969, 24.178], [2.142, 1.054, 23.077], [10.883, 2.469, 22.598], [6.94, 5.987, 14.332], [9.139, 3.746, 20.742], [9.141, 6.37, 20.912], [9.143, 2.427, 24.561], [5.645, 6.305, 23.088], [5.919, 10.093, 17.138], [3.896, 8.968, 24.182], [7.405, 7.721, 22.603], [3.898, 7.714, 22.599], [3.896, 10.438, 22.791], [5.638, 4.866, 24.62], [10.644, 6.736, 18.828], [2.555, 9.159, 15.088], [2.144, 7.672, 24.547], [5.728, 1.13, 20.977], [2.108, 5.171, 18.769], [9.17, 5.034, 19.178], [9.154, 7.677, 24.56], [7.394, 5.193, 22.806], [7.52, 0.992, 19.048], [9.142, 1.061, 23.083], [2.144, 6.3, 23.081], [3.782, 2.761, 20.307], [5.637, 2.423, 24.565], [10.832, 4.006, 18.758], [5.65, 7.673, 24.558], [9.144, 4.871, 24.616], [10.893, 5.187, 22.796], [3.956, 9.393, 19.698], [7.4, 8.97, 24.188], [10.89, 3.717, 24.188], [2.145, 10.114, 24.602], [2.265, 10.508, 17.919], [9.338, 2.34, 16.689], [9.8, 1.409, 12.821], [2.241, 2.355, 11.662], [5.67, 6.677, 20.922], [9.651, 7.506, 17.233], [10.479, 3.957, 15.041], [9.107, 5.81, 12.533], [5.663, 4.878, 17.919], [10.358, 6.808, 15.144], [6.783, 8.513, 17.321], [11.078, 8.581, 16.894], [9.478, 5.468, 16.964], [6.419, 8.738, 19.279], [5.656, 3.626, 20.309], [2.105, 4.028, 20.568], [6.32, 4.855, 12.177], [3.748, 6.94, 15.038], [7.882, 6.697, 18.596]]}, "run_times": ["melt and quench of 2 cells with the learned potential PET-MAD, 64 runs (163 atoms): 2,901 to 10,385 s each on 4 vCPUs (AMD EPYC, Intel Xeon).", "r²SCAN relaxation, 127 runs (163 atoms): 127 to 1,508 s each on 16 vCPUs (AMD EPYC, Intel Xeon).", "HSE06 single point, 4 runs (163 atoms): 476 to 915 s each on 16 vCPUs (AMD EPYC, Intel Xeon)."]}